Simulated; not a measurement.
{"title": "On LaF₃(0001), HCOOH hands one HCOO to one La atom, and leaves with one of the surface's halogen atoms", "sort": "barrier of a ligand exchange", "process": "A model of a step in thermal atomic layer etching. Materials and reagents are varied systematically, so this pair needn't be a known or workable etch.", "equation": "F* + HCOOH → HCOO* + HF", "notation": "A star marks what is bound to the surface. Each gas is the one written molecule, though some would condense or form dimers, as those of Al and Ga do strongly.", "surface": "LaF₃(0001). The reacting atom is one of the top La atoms, chosen for its low coordination. It starts with 9 F as neighbours, of which no F is terminal. Only paths that hand the ligand to that atom were searched.", "series": [{"series": "On fluorides and fluorinated surfaces, HCOOH hands one HCOO to a metal atom, and leaves with one of the surface's halogen atoms", "what_changes": "the surface", "here": "LaF₃(0001)"}, {"series": "On LaF₃(0001), HL hands one L to one La atom, and leaves with one of the surface's halogen atoms", "what_changes": "the ligand L", "here": "HCOO"}], "method": {"slab": "The slab was cut from the crystal, at r²SCAN+rVV10's lattice, as a stoichiometric and nonpolar one whose ending the learned potential PET-MAD chose. Both its sides were relaxed in r²SCAN+rVV10 before its lowest atoms were held. For this record DFT relaxed all but the 24 held atoms of the slab's 108 (La₂₇F₈₁), in a periodic cell of 12.39 by 12.39 Å at 60° (1.33 nm²) that is 25 Å high.", "dft": "Plane-wave PAW DFT, with a cutoff of 570 eV (around which the plane waves fade out), the Γ point alone, Gaussian smearing of 0.02 eV and a dipole correction. Each gas is one molecule in a box, at the same cutoff. Structures were converged on r²SCAN+rVV10's own forces, to 0.03 eV/Å unless a doubt says otherwise, by our optimiser, in which a learned potential only chooses the next point. Each energy is then a single point with a search for lower electronic states, magnetic ones included. The values in HSE06-D3(BJ), rev-vdW-DF2, RPBE and ωB97M-V are such single points on r²SCAN+rVV10's structures, and not those methods' own minima or saddles. RPBE has no dispersion term, so can put a state that dispersion binds, as it does a large adsorbed molecule, far too high.", "search": "Paths were searched with the potential PET-MAD (PET-MAD-S 1.6, learned from r²SCAN without spin), with D3(BJ) added. From 32 choices of reacting atoms it relaxed 257 poses with the bonds half made, tried to climb from 41 of them to saddles, and drove the bonds from 20 other starts, and found 18 paths, repeats included. The choices were of these sorts: H goes to a bridging F of the same La atom; H goes to a bridging F that isn't bonded to that La atom. One of the lowest paths was then tried in the DFT run that was kept. Each saddle has a negative curvature in DFT, and was followed down on both sides. A lower path, or another reaction altogether, may exist. Any barrier between the gas and the path's start wasn't searched for in DFT. Where a path's products lie above its saddle, it was ranked mostly by their energy in the potential. The potential also searched for deeper bound states, from about 30 starts in which the ligand had already passed. By the potential, none was deep enough for its rise to the products to exceed the path's largest.", "zero_point_terms": "They are harmonic, from the vibrations of 9 atoms at and around the reacting bonds, with all the others held.", "warnings": "The optimiser's points go through the program's interface for dynamics, which can warn of a trajectory's energy whenever the search jumps to an unrelated structure. A real change of electronic state at a given structure shows against its single point, and is then listed as a doubt."}, "known_errors": ["This sort missed our check against the temperatures at which chlorosilanes begin to exchange Cl for F on fluoride powders, which tests only an order. Over 14 cases, the path's highest point over the free reagent in r²SCAN+rVV10 put 16 of 22 like pairs (73%) in the measured order, where the mark was 75% and chance gives 50%. No other reagent or sort of surface was tested. Si(CH₃)₄, which doesn't react, lay above SiCl₄ on 5 of the 5 fluorides that have both values, where the mark was 5 of 6. No single step's measured barrier was found.", "A search with twice the effort and another seed led DFT to a highest saddle or a product over 0.1 eV lower in 8 of 28 repeated cases (by up to 1.19 eV), and to another sort of outcome in 3. On bare oxides alone, it found a lower one in 4 of 7. A finer k-mesh changed 14 cases' energies by 0.003 eV on average (0.4% of their mean size), and by at most 0.01.", "Molecules and crystals passed our check of the changes between like cases, against measured or tabulated enthalpies, which include the vibrations that these energies lack. r²SCAN+rVV10's mean errors, with their shares of the enthalpies' mean size, were 0.17 eV (5%) for 19 sublimations of halides, 0.10 eV (9%) for 13 gaseous dimers and adducts, 0.31 eV (33%) for 9 gas reactions that each exchange two to four F for Cl (half of it from InF₃ alone) and 0.33 eV (35%) for 4 reactions that form gaseous acetylacetonates. In the first two groups its values mostly lie above the enthalpies. On r²SCAN+rVV10's structures the four shares were 4, 8, 50 and 52% in HSE06-D3(BJ); 11, 10, 39 and 46% in rev-vdW-DF2; 43, 42, 41 and 53% in RPBE; 4, 5, 35 and 24% in ωB97M-V.", "Energies are electronic ones, extrapolated to no smearing, with no zero-point, thermal or entropy terms and no spin–orbit coupling. They hold for this slab and coverage, and the slab's size wasn't varied for this case."], "doubts": ["Some of these results are doubtful; see the notes after them."], "reacting_bonds": {"site_and_mechanism": "H goes to a bridging F that isn't bonded to that La atom", "bonds_to_form": ["O110–La27", "H109–F97"], "bonds_to_break": ["H109–O110"]}, "outcome": "One saddle was found on the path. The step's largest rise is from the path's start to the products apart.", "values": [{"quantity": "barrier", "definition": "The energy of the saddle less that of the path's start.", "eV": {"r²SCAN+rVV10": 0.48, "HSE06-D3(BJ)": 0.5, "rev-vdW-DF2": 0.52, "RPBE": 0.76, "ωB97M-V": 0.5}, "agreement": "The slab's 4 methods with dispersion span 0.04 eV, or 8% of r²SCAN+rVV10's value.", "zero_point_term_to_add_eV": {"r²SCAN+rVV10": -0.05}}, {"quantity": "saddle's energy from the gas", "definition": "The energy of the saddle less that of the reactants apart. It's negative where the saddle lies below the gas's level.", "eV": {"r²SCAN+rVV10": -0.54, "HSE06-D3(BJ)": -0.45, "rev-vdW-DF2": -0.35, "RPBE": 0.4, "ωB97M-V": -0.48}, "agreement": "The slab's 4 methods with dispersion agree on the sign, and span 0.19 eV, or 35% of r²SCAN+rVV10's value. RPBE, without dispersion, has the opposite sign to r²SCAN+rVV10.", "zero_point_term_to_add_eV": {"r²SCAN+rVV10": 0.0}}, {"quantity": "reverse barrier", "definition": "The energy of the saddle less that of the path's end.", "eV": {"r²SCAN+rVV10": 0.42, "HSE06-D3(BJ)": 0.44, "rev-vdW-DF2": 0.42, "RPBE": 0.41, "ωB97M-V": 0.46}, "agreement": "The slab's 4 methods with dispersion span 0.04 eV, or 10% of r²SCAN+rVV10's value.", "zero_point_term_to_add_eV": {"r²SCAN+rVV10": -0.01}}, {"quantity": "largest rise", "definition": "Each method's own largest rise from one state to a later one, between the reactants and the products, among the states that it calculated. In r²SCAN+rVV10 it's from the path's start to the products apart.", "eV": {"r²SCAN+rVV10": 1.02, "HSE06-D3(BJ)": 0.91, "rev-vdW-DF2": 0.93, "RPBE": 0.77, "ωB97M-V": 0.92}, "agreement": "The slab's 4 methods with dispersion span 0.11 eV, or 11% of r²SCAN+rVV10's value.", "zero_point_term_to_add_eV": {"r²SCAN+rVV10": -0.13}}, {"quantity": "adsorption energy", "definition": "The energy of the path's start less that of the reactants apart. It's negative where the gas binds, before it reacts. Only places near the reacting sites were searched.", "eV": {"r²SCAN+rVV10": -1.02, "HSE06-D3(BJ)": -0.96, "rev-vdW-DF2": -0.87, "RPBE": -0.35, "ωB97M-V": -0.98}, "agreement": "The slab's 4 methods with dispersion agree on the sign, and span 0.15 eV, or 15% of r²SCAN+rVV10's value. RPBE, without dispersion, has the same sign as r²SCAN+rVV10.", "zero_point_term_to_add_eV": {"r²SCAN+rVV10": 0.05}}, {"quantity": "reaction energy", "definition": "The energy of the products apart less that of the reactants apart. It's negative where the step releases energy. The surface after was relaxed from this path's end, and may not be in its lowest form.", "eV": {"r²SCAN+rVV10": 0.0, "HSE06-D3(BJ)": -0.05, "rev-vdW-DF2": 0.06, "RPBE": 0.41, "ωB97M-V": -0.06}, "agreement": "The slab's 4 methods with dispersion disagree on the sign, and span 0.12 eV.", "zero_point_term_to_add_eV": {"r²SCAN+rVV10": -0.07}}, {"quantity": "reaction energy before anything leaves", "definition": "The energy of the path's end less that of the reactants apart.", "eV": {"r²SCAN+rVV10": -0.96, "HSE06-D3(BJ)": -0.89, "rev-vdW-DF2": -0.77, "RPBE": -0.01, "ωB97M-V": -0.95}, "agreement": "The slab's 4 methods with dispersion agree on the sign, and span 0.19 eV, or 20% of r²SCAN+rVV10's value.", "zero_point_term_to_add_eV": {"r²SCAN+rVV10": 0.01}}, {"quantity": "desorption energy of what leaves", "definition": "The energy of the products apart less that of the path's end. It includes the surface's relaxation afterwards, and no barrier to it was searched for.", "eV": {"r²SCAN+rVV10": 0.96, "HSE06-D3(BJ)": 0.85, "rev-vdW-DF2": 0.83, "RPBE": 0.42, "ωB97M-V": 0.88}, "agreement": "The slab's 4 methods with dispersion agree on the sign, and span 0.13 eV, or 14% of r²SCAN+rVV10's value. RPBE, without dispersion, has the same sign as r²SCAN+rVV10.", "zero_point_term_to_add_eV": {"r²SCAN+rVV10": -0.08}}], "rate_constants": {"about": "log₁₀ of rates in s⁻¹ over one saddle at one site, by harmonic transition-state theory. Each takes its method's energies, and r²SCAN+rVV10's quantum vibrations of the atoms that the zero-point terms cover, with those under 50 cm⁻¹ raised to that. The spread is that of the methods with dispersion. It isn't the whole error, since tunnelling, other paths, anharmonic motion and the other atoms' entropy are left out. None is given where a barrier is too low for the theory, or from a molecule that the method binds by under 3kT. They haven't been checked against measurements, and aren't rates of growth or etching.", "tables": [{"of": "From the gas over the saddle. It's for a free site and an ideal gas at 1 Torr, and holds while adsorbed molecules mostly desorb again. None is given where they would mostly fill the site. The products lie above this saddle, so the whole step can be far slower.", "rates": [{"celsius": 150, "log10_per_second": {"r²SCAN+rVV10": null, "HSE06-D3(BJ)": null, "rev-vdW-DF2": 4.5, "RPBE": -4.5, "ωB97M-V": null}}, {"celsius": 250, "log10_per_second": {"r²SCAN+rVV10": null, "HSE06-D3(BJ)": 4.7, "rev-vdW-DF2": 3.8, "RPBE": -3.5, "ωB97M-V": null}}, {"celsius": 350, "log10_per_second": {"r²SCAN+rVV10": 4.8, "HSE06-D3(BJ)": 4.1, "rev-vdW-DF2": 3.3, "RPBE": -2.9, "ωB97M-V": 4.3}, "spread_in_decades": 1.5}]}, {"of": "From the path's start over the saddle. The molecule can desorb instead, so this doesn't rank gases by how readily they react. The products lie above this saddle, so the whole step can be far slower.", "rates": [{"celsius": 150, "log10_per_second": {"r²SCAN+rVV10": 6.8, "HSE06-D3(BJ)": 6.6, "rev-vdW-DF2": 6.4, "RPBE": 3.6, "ωB97M-V": 6.6}, "spread_in_decades": 0.4}, {"celsius": 250, "log10_per_second": {"r²SCAN+rVV10": 7.8, "HSE06-D3(BJ)": 7.6, "rev-vdW-DF2": 7.5, "RPBE": 5.2, "ωB97M-V": 7.7}, "spread_in_decades": 0.3}, {"celsius": 350, "log10_per_second": {"r²SCAN+rVV10": 8.5, "HSE06-D3(BJ)": 8.3, "rev-vdW-DF2": 8.2, "RPBE": 6.3, "ωB97M-V": 8.4}, "spread_in_decades": 0.3}]}, {"of": "Backwards from the path's end over the saddle. The molecule can desorb instead, so this doesn't rank gases by how readily they react.", "rates": [{"celsius": 150, "log10_per_second": {"r²SCAN+rVV10": 7.5, "HSE06-D3(BJ)": 7.3, "rev-vdW-DF2": 7.6, "RPBE": 7.6, "ωB97M-V": 7.1}, "spread_in_decades": 0.5}, {"celsius": 250, "log10_per_second": {"r²SCAN+rVV10": 8.5, "HSE06-D3(BJ)": 8.3, "rev-vdW-DF2": 8.6, "RPBE": 8.6, "ωB97M-V": 8.1}, "spread_in_decades": 0.5}, {"celsius": 350, "log10_per_second": {"r²SCAN+rVV10": 9.2, "HSE06-D3(BJ)": 9.0, "rev-vdW-DF2": 9.2, "RPBE": 9.2, "ωB97M-V": 8.8}, "spread_in_decades": 0.4}]}]}, "notes": ["Where two minima follow each other on the path, the saddle between them wasn't located. They can differ in conformation or in bonding.", "The potential also found a route to the products apart with no saddle, whose top it puts at +0.1 eV, so the gas may be able to leave without crossing this one.", "The first search's path had its top at -0.54 eV from the reactants apart in r²SCAN+rVV10, and a saddle at which none of the step's bonds was clearly changing. So the search was repeated from another seed. That gave a path whose saddles and end reach -0.54 eV, and whose reaction energy is +0.00 eV. It may have had no saddle, or a higher start. It was less sound or not clearly better, so this record gives the first. The first's reaction energy is +0.00 eV."], "states": {"about": "All of these are r²SCAN+rVV10's, unless a key names another method. An atom's number is its place in the cell, and a bonded neighbour is any atom within about 1.3 times the sum of the covalent radii, which at a saddle can be a mere contact. Energies count from the surface before the step, with any arriving gas far away. An imaginary wavenumber is from DFT's curvature along a direction that the optimiser's model gave, so its size is a lower limit. Stiff vibrations are the harmonic ones above 1300 cm⁻¹, of the atoms around the reacting bonds alone. A slab's gap and edges are those of the whole thin slab at its k-points, surface states and underside included, so they aren't the material's own. Where a molecule has no bound empty level, its LUMO is a state of its box. The dipole is the whole cell's, and is positive where its positive end is on top.", "in_order": [{"state": "the surface before the step", "is": "a minimum", "bonded_neighbours_Å": {"La27": "9 F at 2.37 to 2.97", "F97": "La22 2.37, La5 2.42"}, "bader_charges_e": {"La27": 2.39, "F97": -0.79}, "gap_eV": {"r²SCAN+rVV10": 6.93, "HSE06-D3(BJ)": 9.03}, "band_edges_from_the_vacuum_eV": {"r²SCAN+rVV10": {"highest_filled": -8.97, "lowest_empty": -2.04}, "HSE06-D3(BJ)": {"highest_filled": -10.03, "lowest_empty": -1.0}}, "dipole_e_Å": 0.01}, {"state": "the arriving gas", "is": "a molecule of CH₂O₂", "lengths_Å": {"H109–O110": 0.97}, "stiff_vibrations_per_cm": [1302, 1403, 1809, 3031, 3710], "bonded_neighbours_Å": {"H109": "O110 0.97", "O110": "H109 0.97, C111 1.34"}, "bader_charges_e": {"H109": 0.59, "O110": -1.15}, "homo_lumo_gap_eV": {"r²SCAN+rVV10": 6.06, "HSE06-D3(BJ)": 7.47}}, {"state": "the path's start", "is": "a minimum", "energy_eV": -1.02, "lengths_Å": {"O110–La27": 5.31, "H109–F97": 1.55, "H109–O110": 1.0}, "stiff_vibrations_per_cm": [1406, 1468, 1726, 3033, 3073], "bonded_neighbours_Å": {"La27": "9 F at 2.39 to 2.84", "F97": "La5 2.43, La22 2.53", "H109": "O110 1.00", "O110": "H109 1.00, C111 1.30"}, "bader_charges_e": {"La27": 2.39, "F97": -0.8, "H109": 0.67, "O110": -1.21, "sum over the atoms from the gas": 0.01}, "gap_eV": {"r²SCAN+rVV10": 5.92, "HSE06-D3(BJ)": 7.57}, "dipole_e_Å": 0.15, "other_bonds_since_the_reactants": "La22–O112 formed"}, {"state": "the saddle", "is": "a saddle", "energy_eV": -0.54, "lengths_Å": {"O110–La27": 2.72, "H109–F97": 1.0, "H109–O110": 1.46}, "angles_deg": {"H109–O110–La27": 109, "O110–H109–F97": 168}, "imaginary_wavenumber_per_cm": 45, "stiff_vibrations_per_cm": [1373, 1390, 1568, 2564, 3002], "bonded_neighbours_Å": {"La27": "9 F at 2.39 to 2.90, O110 2.72", "F97": "H109 1.00, La5 2.52", "H109": "F97 1.00", "O110": "C111 1.27, La27 2.72"}, "bader_charges_e": {"La27": 2.38, "F97": -0.77, "H109": 0.72, "O110": -1.27}, "gap_eV": {"r²SCAN+rVV10": 5.84, "HSE06-D3(BJ)": 7.41}, "dipole_e_Å": -0.09, "other_bonds_since_the_reactants": "La22–O112 formed, and La22–F97 parted"}, {"state": "intermediate 1", "is": "a minimum", "energy_eV": -0.55, "lengths_Å": {"O110–La27": 2.76, "H109–F97": 0.99, "H109–O110": 1.51}, "other_bonds_since_the_reactants": "La5–O112 and La22–O112 formed, and La22–F97 parted"}, {"state": "the path's end", "is": "a minimum", "energy_eV": -0.96, "lengths_Å": {"O110–La27": 2.52, "H109–F97": 1.0, "H109–O110": 4.15}, "stiff_vibrations_per_cm": [1322, 1400, 1627, 2625, 3001], "bonded_neighbours_Å": {"La27": "9 F at 2.41 to 3.02, O110 2.52", "F97": "H109 1.00, La5 2.54", "H109": "F97 1.00", "O110": "C111 1.23, La27 2.52"}, "bader_charges_e": {"La27": 2.39, "F97": -0.78, "H109": 0.74, "O110": -1.25}, "gap_eV": {"r²SCAN+rVV10": 5.48, "HSE06-D3(BJ)": 7.27}, "dipole_e_Å": -0.09, "other_bonds_since_the_reactants": "La5–O112 and La22–O112 formed, and La22–F97 parted"}, {"state": "the surface after the step", "is": "a minimum", "lengths_Å": {"O110–La27": 2.53}, "stiff_vibrations_per_cm": [1323, 1401, 1631, 2972], "bonded_neighbours_Å": {"La27": "9 F at 2.40 to 3.03, O110 2.53", "O110": "C111 1.23, La27 2.53"}, "bader_charges_e": {"La27": 2.39, "O110": -1.25}, "gap_eV": {"r²SCAN+rVV10": 5.46, "HSE06-D3(BJ)": 7.17}, "band_edges_from_the_vacuum_eV": {"r²SCAN+rVV10": {"highest_filled": -7.64, "lowest_empty": -2.17}, "HSE06-D3(BJ)": {"highest_filled": -8.56, "lowest_empty": -1.39}}, "dipole_e_Å": 0.03, "other_bonds_since_the_reactants": "La5–O112 and La22–O112 formed"}, {"state": "the leaving gas", "is": "a molecule of HF", "lengths_Å": {"H109–F97": 0.92}, "stiff_vibrations_per_cm": [4093], "bonded_neighbours_Å": {"F97": "H109 0.92", "H109": "F97 0.92"}, "bader_charges_e": {"F97": -0.72, "H109": 0.72}, "homo_lumo_gap_eV": {"r²SCAN+rVV10": 9.74, "HSE06-D3(BJ)": 10.74}}]}, "structures": {"about": "Positions in Å of the reacting groups and the atoms that hold them, with the vacuum along +z. The minima and saddles are r²SCAN+rVV10's. The slab is periodic in its plane, so two bonded atoms may be printed a cell apart.", "the path's start": "La5 2.14 6.02 14.44; La22 6.15 6.05 14.54; La27 4.10 2.27 14.46; F97 4.05 5.39 15.80; H109 4.36 5.83 17.25; O110 4.74 6.03 18.16; C111 6.04 6.03 18.07; O112 6.68 5.83 17.05; H113 6.53 6.22 19.03", "the saddle": "La5 2.09 6.05 14.52; La22 6.24 6.11 14.41; La27 4.08 2.27 14.52; F97 1.95 5.13 16.86; H109 2.64 4.40 16.88; O110 3.85 3.58 16.90; C111 4.78 4.45 16.90; O112 4.72 5.52 16.25; H113 5.67 4.24 17.51", "the path's end": "La5 2.14 6.04 14.49; La22 6.17 6.07 14.44; La27 4.08 2.28 14.56; F97 1.21 5.53 16.79; H109 0.39 5.04 16.52; O110 4.18 3.38 16.83; C111 4.14 4.60 16.94; O112 4.22 5.43 15.96; H113 4.03 5.05 17.94"}, "notes_on_the_results": {"doubts": ["At the saddle none of the step's own bonds is clearly forming or breaking: each is either well beyond a bond's length or little changed by the unstable mode, in which O112 moves most. So it's either a very loose saddle or that of another motion on the way, such as a group's turning. Values that rest on it are this path's, and a better path may lie lower."]}, "run_times": ["search for a molecule's low forms with the learned potential OrbMol-v2, 2 runs (2 to 5 atoms): 11 to 16 s each on 8 vCPUs (AMD EPYC).", "search for the step's paths with the learned potential PET-MAD and D3(BJ), 2 runs (113 atoms): 3,653 to 7,357 s each on 16 vCPUs (AMD EPYC, Intel Xeon).", "r²SCAN+rVV10 relaxation, with the learned potential PET-MAD choosing the steps, 14 runs (108 to 113 atoms): 36 to 659 s each on 16 vCPUs (AMD EPYC, Intel Xeon).", "r²SCAN+rVV10 single point, with a search for lower electronic states, 22 runs (108 to 113 atoms): 62 to 399 s each on 16 vCPUs (AMD EPYC, AMD EPYC 9755, Intel Xeon, Intel Xeon 6975P-C).", "r²SCAN+rVV10 relaxation of a molecule in the DFT code, with the learned potential PET-MAD choosing the steps, 4 runs (2 to 5 atoms): 15 to 23 s each on 8 vCPUs (AMD EPYC, Intel Xeon).", "r²SCAN+rVV10 single point of a molecule in the DFT code, with a search for lower electronic states, 6 runs (2 to 5 atoms): 14 to 40 s each on 8 vCPUs (AMD EPYC).", "r²SCAN+rVV10 search for saddles and their ends in the DFT code, with the learned potential PET-MAD choosing the steps, 2 runs (113 atoms): 2,110 to 4,409 s each on 16 vCPUs (Intel Xeon).", "rev-vdW-DF2 single point of a molecule in the DFT code, with a search for lower electronic states, 4 runs (2 to 5 atoms): 14 to 31 s each on 8 vCPUs (AMD EPYC).", "RPBE single point of a molecule in the DFT code, with a search for lower electronic states, 4 runs (2 to 5 atoms): 8 to 21 s each on 8 vCPUs (AMD EPYC).", "HSE06-D3(BJ) single point of a molecule in the DFT code, with a search for lower electronic states, 4 runs (2 to 5 atoms): 13 to 81 s each on 8 vCPUs (AMD EPYC, Intel Xeon).", "ωB97M-V single point of a molecule in the DFT code, with a search for lower electronic states, 4 runs (2 to 5 atoms): 36 to 93 s each on 8 vCPUs (AMD EPYC).", "rev-vdW-DF2 single point, with a search for lower electronic states, 3 runs (108 to 111 atoms): 46 to 144 s each on 16 vCPUs (AMD EPYC, Intel Xeon).", "RPBE single point, with a search for lower electronic states, 3 runs (108 to 111 atoms): 44 to 68 s each on 16 vCPUs (AMD EPYC).", "HSE06-D3(BJ) single point, with a search for lower electronic states (108 atoms): 12 s on one H200.", "ωB97M-V single point, with a search for lower electronic states, 2 runs (108 atoms): 23 to 36 s each on one H200.", "rev-vdW-DF2 single points on 4 structures in the DFT code, with a search for lower electronic states, 2 runs (113 atoms): 220 to 268 s each on 16 vCPUs (AMD EPYC).", "RPBE single points on 4 structures in the DFT code, with a search for lower electronic states, 2 runs (113 atoms): 174 to 326 s each on 16 vCPUs (AMD EPYC, Intel Xeon).", "HSE06-D3(BJ) single points on 4 structures in the DFT code, with a search for lower electronic states, 2 runs (113 atoms): 63 to 64 s each on one H100.", "ωB97M-V single points on 4 structures in the DFT code, with a search for lower electronic states, 2 runs (113 atoms): 132 to 163 s each on one H100.", "r²SCAN+rVV10 force constants by finite differences in the DFT code, 10 runs (108 to 113 atoms): 208 to 1,051 s each on 16 vCPUs (AMD EPYC, Intel Xeon).", "r²SCAN+rVV10 force constants by finite differences in the DFT code, 2 runs (2 to 5 atoms): 41 to 152 s each on 8 vCPUs (AMD EPYC).", "search for bound states with the learned potential PET-MAD and D3(BJ) (113 atoms): 407 s on 16 vCPUs (AMD EPYC).", "HSE06-D3(BJ) single point, with a search for lower electronic states (108 atoms): 15 s on one H100.", "search for low forms with the learned potential PET-MAD and D3(BJ) (111 atoms): 1,621 s on 16 vCPUs (AMD EPYC).", "HSE06-D3(BJ) single point, with a search for lower electronic states (111 atoms): 1,170 s on 16 vCPUs (Intel Xeon).", "ωB97M-V single point, with a search for lower electronic states (111 atoms): 1,197 s on 16 vCPUs (AMD EPYC).", "r²SCAN+rVV10 relaxation of a molecule in the DFT code, with the learned potential OrbMol-v2 choosing the steps, 2 runs (2 to 5 atoms): 12 to 16 s each on 16 vCPUs (AMD EPYC)."]}